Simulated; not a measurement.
{"formula": "EuTmCuS3", "space_group": "Cmcm", "property": "Bader charges", "method": {"name": "r²SCAN, with Bader's analysis of the density", "program": "our DFT code", "known_error": "In our tests on ten compounds of lanthanides with 4f in the core, our DFT code's charge on the lanthanide was 0.03 to 0.08 e higher than VASP's, and no other element's differed by more."}, "notes": ["A Bader charge is not an oxidation state: in a salt it's usually smaller, and in an alloy it also counts how the atoms share the space.", "Our own script averages the atoms' charges, and gives any maximum of the density on a bond between two like atoms of a non-metal or metalloid to those atoms.", "The remaining notes are on the crystal's structure and ground state.", "Tm is calculated as trivalent, with its 4f electrons held in the core, so their moment and levels are left out. Its PAW file is pslibrary's, regenerated with an added f projector that was set by agreement with VASP.", "r²SCAN can make the volume of a compound of divalent Eu 5% too small. Tm's empty 4f level may really lie below the conduction band, and narrow the gap.", "r²SCAN puts europium's filled 4f states too high, so the real gap may be much wider than r²SCAN's.", "r²SCAN can choose the wrong magnetic order, or give one to a crystal that really has none."], "caution": "The crystal's structure or ground state is in some doubt; see the notes after the results.", "values": {"mean_charges_e": {"Eu": 1.52, "Tm": 1.94, "Cu": 0.39, "S": -1.28}, "mean_basin_volumes_Å3": {"Eu": 19.8, "Tm": 13.9, "Cu": 12.7, "S": 26.0}}, "structure": {"cell": {"a": 3.875, "b": 12.784, "c": 10.035}, "sites": [["Eu", "4c", 0, 0.2502, 0.25], ["Tm", "4a", 0, 0, 0], ["Cu", "4c", 0, 0.5265, 0.25], ["S", "4c", 0, 0.9222, 0.25], ["S", "8f", 0, 0.3627, 0.568]], "relaxed_in": "r²SCAN", "starting_structure": "a calculated one from the Materials Project"}, "ground_state": {"method": "r²SCAN", "program": "our DFT code", "energy_above_hull_meV_per_atom": 0, "magnetic_order_without_the_4f_moments_of_Tm": "ferromagnetic", "kind_of_order_is_decided_in_this_method": false}, "notes_on_the_results": {"notes": ["The remaining notes are on the crystal's structure and ground state.", "The magnetic order is undecided, since the lowest states are too close to rank with confidence."]}, "run_times": {"this_property": ["Our DFT code, r²SCAN single point with Bader charges (12 atoms, 160 k-points, spin-polarised): 1.8 min on 4 vCPUs (AMD EPYC)."]}}